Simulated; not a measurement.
{"formula": "Na2TmWO4(PO4)", "space_group": "Ibca", "property": "orbital make-up of the electronic states", "method": {"name": "r²SCAN, with Löwdin's projections of the states", "program": "our DFT code", "known_error": "In our tests on 61 crystals, our DFT code and VASP agreed within 0.05 eV on a centre and 1 point on a share nine times in ten, but another choice of orbitals often changes a share by 10 to 60% of itself, and typically moves a centre by 0.1 eV, or by 0.3 for an early metal's d and 0.7 for a metal's p."}, "notes": ["Our DFT code projects the states on free atoms' orbitals, made orthogonal by Löwdin's method, and our own script averages over energy, so counts and shares are approximate.", "A shell's centre is the mean energy of the middle 80% of its filled states, over all its element's atoms, and its marks are the means around their 10% and 90% points. Its count includes its share of the bonds, so a formally empty shell has one too.", "What a shell has below the lowest energy that is counted, as in the 2s bands of N, O and F, is left out, so its count can be short.", "Energies are from the valence-band top, and states are counted down to −12 eV. A shell may have gaps between its marks, so its centre is a mean and needn't be a level. Weight in a distant band can pull a mark far out, and the centre too.", "The shares of the highest filled and the lowest empty state are means over any states that are degenerate with them. Those within 0.3 eV can differ, since a flatter band nearby can outweigh that state.", "The rest of the states lies in shells that aren't named, such as most elements' outer s, or in no orbital, as between the atoms. Most metals' empty p shells aren't projected on, so their neighbours' counts and shares take in part of that weight.", "The d shell of Tm is wide enough to take in part of the neighbours' states, so its weight in the filled states can be too high.", "These states are calculated without spin–orbit coupling, which would split W 5d.", "The remaining notes are on the crystal's structure and ground state.", "Tm is calculated as trivalent, with its 4f electrons held in the core, so their moment and levels are left out. Its PAW file is pslibrary's, regenerated with an added f projector that was set by agreement with VASP.", "Tm's empty 4f level may really lie below the conduction band, and narrow the gap.", "The gap in r²SCAN is usually too narrow, unless a real 4f level lies inside it.", "The ground state's values with spin–orbit coupling are our DFT code's without it, plus the changes that VASP finds in r²SCAN, since our DFT code can't add it with our PAW files that hold 4f electrons in the core."], "structure": {"cell": {"a": 6.782, "b": 11.97, "c": 17.979}, "sites": [["Na", "16f", 0.0056, 0.0569, 0.1542], ["Tm", "8d", 0.25, 0.3209, 0], ["W", "8e", 0, 0.25, 0.3238], ["P", "8d", 0.25, 0.0678, 0], ["O", "16f", 0.0408, 0.129, 0.7696], ["O", "16f", 0.073, 0.1484, 0.0065], ["O", "16f", 0.2142, 0.2269, 0.3802], ["O", "16f", 0.2409, 0.0088, 0.5682]], "relaxed_in": "r²SCAN", "starting_structure": "a calculated one from the Materials Project"}, "values": {"filled_shells": {"Tm 5d": {"electrons_per_atom": 1.2, "centre_eV": -3.0, "lower_mark_eV": -5.5, "upper_mark_eV": -0.8}, "W 5d": {"electrons_per_atom": 3.2, "centre_eV": -3.2, "lower_mark_eV": -3.7, "upper_mark_eV": -2.5}, "P 3p": {"electrons_per_atom": 1.0, "centre_eV": -4.67, "lower_mark_eV": -5.3, "upper_mark_eV": -2.9}, "O 2p": {"electrons_per_atom": 4.9, "centre_eV": -1.91, "lower_mark_eV": -4.6, "upper_mark_eV": -0.3}}, "shares_within_0.3_eV_of_the_valence_band_top_percent": {"O 2p": 98, "the rest": 1}, "shares_within_0.3_eV_of_the_conduction_band_bottom_percent": {"W 5d": 56, "O 2p": 30, "Tm 5d": 2, "the rest": 11}, "shares_of_the_highest_filled_state_percent": {"O 2p": 98, "Tm 5d": 1, "the rest": 1}, "shares_of_the_lowest_empty_state_percent": {"W 5d": 55, "O 2p": 26, "Tm 5d": 2, "the rest": 17}}, "ground_state": {"method": "r²SCAN", "program": "our DFT code", "energy_above_hull_meV_per_atom": 22, "magnetic_order_without_4f_moments": "none"}, "run_times": {"this_property": ["Our DFT code, r²SCAN single point with density of states (52 atoms, 5×5×5 k-mesh, 10×10×10 k-mesh for the density of states): 7.3 min on 16 vCPUs (AMD EPYC)."]}}